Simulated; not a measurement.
{"formula": "ZrAu5", "space_group": "P-62m", "property": "Bader charges", "method": {"name": "r²SCAN, with Bader's analysis of the density", "program": "our DFT code", "known_error": "In our tests on over 100 crystals, our DFT code's and VASP's mean charges of an element differed by 0.01 e in the median, and by about 0.3 e at most, in perchlorates, where our DFT code's match a calculation with all the electrons."}, "notes": ["Sites are numbered by element in the order of the structure's list, and are given only where an element's atoms differ by 0.05 e or more.", "A Bader charge is not an oxidation state: in a salt it's usually smaller, and in an alloy it also counts how the atoms share the space.", "Our own script averages the atoms' charges, and gives any maximum of the density on a bond between two like atoms of a non-metal or metalloid to those atoms.", "Electrons between the atoms, as in an electride, count as an atom's unless the density has a maximum there.", "The values leave out spin–orbit coupling."], "structure": {"cell": {"a": 5.028, "c": 4.952}, "sites": [["Zr", "1a", 0, 0, 0], ["Au", "2c", "1/3", "2/3", 0], ["Au", "3g", 0.3258, 0, 0.5]], "relaxed_in": "r²SCAN", "starting_structure": "a calculated one from the Alexandria database"}, "values": {"mean_charges_e": {"Zr": 1.86, "Au": -0.37}, "charges_of_unlike_sites_e": {"Au1": -0.55, "Au2": -0.25}, "mean_basin_volumes_Å3": {"Zr": 12.9, "Au": 19.1}}, "ground_state": {"method": "r²SCAN", "program": "our DFT code", "energy_above_hull_meV_per_atom": 54, "magnetic_order": "none"}, "run_times": {"this_property": ["Our DFT code, r²SCAN single point with Bader charges (6 atoms, 10×10×10 k-mesh): 19 s on 4 vCPUs (AMD EPYC)."]}}